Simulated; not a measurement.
{"material": "amorphous SiO₂/largely crystalline HfO₂ with an oxide layer of 75% Y and 25% B", "family": "dipole layers between amorphous silica and largely crystalline hafnia", "design": {"dopant": "Y", "codopant": "B", "share": 25}, "added_cations_1e14_per_cm2": {"B": 1.81, "Y": 5.44}, "method": "Learned potentials made this structure. NEP89 quenched the two films, and PET-MAD relaxed them, and then, with every mass set to 25 u, melted the middle of the stack at 5000 K, held it at 3200 K for 4.5 ps, cooled it to 1400 K in 9 ps and then to 100 K, and relaxed it. r²SCAN at 500 eV (PAW, Γ point, dipole correction) then relaxed it for up to 12 steps, towards 0.12 eV/Å. Atoms tagged 0 stayed where the potentials put them, and those tagged 2 moved as one body. The undoped stacks' and crystalline oxides' values were calculated beforehand in the DFT code, with the same PAW files. A threshold shift is the vacuum step of a blank, which is the same stack with a layer of HfO₂, less this stack's.", "check_against_measurements": "This method missed its check: for six elements, differences between mean shifts were 0.32 V off, where 0.25 was allowed and predicting no change gives 0.44. That supports a large change's direction, and not its size. The other quantities are unchecked. No measured shift was compared for B. Measured with Y alone, in other stacks: −0.14 V for 0.1 nm of its oxide, and −0.22 V for 0.7 nm (Zheng et al., IEEE Transactions on Electron Devices, 2022).", "limits": "There is no silicon channel, gate metal or fixed charge, and the layer was put at the interface by hand. The potentials have no explicit long-range electrostatics. PET-MAD's energies favour large dipoles more than r²SCAN's do, so it probably exaggerates differences between layers. The slab's free faces can set its gap. The melt's height is fixed by an assumed volume for each oxide, which the added thickness mostly repeats.", "note": "This is one small glass. Its step scatters from glass to glass by 0.6 to 1.2 V, depending on the layer, so only the mean of many is a prediction. A state's shares are as the DFT code divides it among the atoms, and another division would give other shares.", "zero_of_the_shifts": "The blank only adds HfO₂ to HfO₂, which should shift nothing, yet its vacuum step lies 0.26 ± 0.05 V from that of the stack with no layer, for an unknown cause. So the zero of these shifts is unsure by about that much, and those from the blank were mostly more negative than the measured ones.", "threshold_shift_of_all_cells_V": {"mean": -0.289, "standard_error": 0.069, "cells": 127, "mean_from_the_stack_with_no_layer": -0.021}, "r2SCAN": {"vacuum_step_hafnia_less_silica_eV": -2.798, "slab_gap_eV": 3.033, "highest_filled_state_shares": {"Si": 0.02, "O": 0.95, "Hf": 0.0, "Y": 0.04, "B": 0.0}, "lowest_empty_state_shares": {"Si": 0.0, "O": 0.4, "Hf": 0.6, "Y": 0.0, "B": 0.0}, "threshold_shift_V": 1.29, "largest_force_left_eV_per_angstrom": 0.103, "dopants": {"B": {"effective_coordination_number": 2.97, "oxygen_bond_angstrom": 1.368, "share_of_its_oxygens_on_Si": 0.5, "share_of_its_oxygens_on_Hf": 0.17}, "Y": {"effective_coordination_number": 4.94, "oxygen_bond_angstrom": 2.239, "share_of_its_oxygens_on_Si": 0.77, "share_of_its_oxygens_on_Hf": 0.18}}, "Si_O_Si_bridges": 37, "oxygens_on_one_Si": 22, "O_O_bonds": 0}, "structure_from_the_learned_potentials": {"cell_angstrom": [10.5, 10.5, 29.0], "elements": "Si O O O O O O Si O Si O O Si O Si Si O O O O O O O Si O Si Si Si O Si O O Si O Si O O O Si Si O O O O O O Si Si O O O O O O Si Si O O O O O Si Si O O O O Si O Si O Si O Hf Hf O Hf Hf Hf O O Hf Hf O O Hf Hf O Hf O O O O O O O Hf O Hf Hf O O O Hf O O O O O O Hf O O Hf O O O Hf O O O Hf O O O Hf O Hf O O O O O O O Hf Hf O Hf Hf O O O O O Y O B Y O Y O O Y O O Y O O O B Y O O", "tags": "00010101010100010110011010101001110000010110100111100011001011001011111012222121222122121121212221111221221122111111122222211221112121211221211111111111111111111111", "positions_angstrom": [[4.192, 7.309, 6.209], [10.113, 2.678, 6.885], [5.676, 0.878, 5.087], [4.474, 4.426, 11.888], [7.445, 2.252, 6.592], [3.392, 0.301, 14.738], [2.158, 2.069, 6.363], [5.344, 8.421, 11.831], [2.629, 6.923, 5.981], [1.82, 3.66, 14.66], [1.363, 6.406, 8.309], [2.49, 6.002, 10.8], [7.486, 5.762, 8.543], [6.693, 7.176, 8.43], [5.198, 10.013, 5.906], [8.258, 0.335, 9.761], [8.448, 8.192, 6.342], [7.9, 5.174, 10.002], [1.234, 8.227, 10.244], [10.499, 6.681, 5.942], [5.989, 3.708, 5.219], [3.489, 3.058, 10.3], [4.862, 6.819, 12.125], [3.377, 1.341, 7.159], [10.207, 1.141, 12.842], [1.363, 6.176, 6.682], [0.242, 2.479, 12.132], [5.959, 2.256, 5.969], [9.257, 10.342, 10.898], [1.162, 3.162, 7.045], [6.44, 9.789, 6.927], [8.63, 5.745, 12.437], [1.227, 6.671, 9.92], [1.283, 1.805, 10.895], [8.837, 1.728, 7.19], [5.156, 6.067, 5.849], [8.263, 9.516, 8.745], [6.666, 4.734, 7.589], [5.213, 7.354, 9.047], [9.918, 9.246, 16.37], [4.788, 8.552, 5.303], [6.372, 3.718, 14.875], [4.839, 5.909, 9.695], [4.737, 2.256, 7.069], [6.928, 0.874, 10.616], [1.644, 3.34, 8.6], [6.424, 5.077, 5.995], [6.496, 1.838, 11.883], [0.655, 10.284, 16.343], [4.815, 2.063, 12.001], [9.781, 3.529, 11.328], [8.926, 6.031, 7.86], [8.643, 1.626, 8.797], [3.774, 10.405, 6.575], [4.042, 5.816, 11.104], [9.184, 5.055, 11.076], [4.245, 7.67, 7.806], [7.83, 5.786, 5.494], [5.108, 8.489, 10.198], [1.404, 4.589, 6.358], [4.609, 7.313, 16.516], [3.902, 9.316, 14.227], [8.938, 6.659, 6.349], [8.978, 0.225, 6.577], [5.365, 9.139, 14.973], [2.813, 1.052, 8.656], [10.415, 5.896, 10.454], [2.251, 2.259, 9.646], [1.011, 3.364, 13.269], [5.929, 7.711, 15.593], [6.815, 8.75, 12.288], [8.029, 9.513, 7.135], [3.039, 9.902, 17.856], [9.566, 1.463, 23.486], [4.318, 9.297, 22.386], [0.819, 7.858, 23.91], [6.067, 1.462, 23.487], [0.756, 3.217, 17.925], [9.566, 6.713, 23.485], [4.23, 1.631, 19.874], [2.568, 8.18, 22.093], [7.816, 9.3, 22.389], [2.567, 6.709, 23.482], [1.912, 1.615, 18.436], [0.814, 5.417, 23.852], [0.817, 4.046, 22.384], [9.699, 5.522, 19.818], [7.812, 5.419, 23.859], [2.642, 0.261, 19.753], [0.807, 9.97, 20.191], [7.818, 2.612, 23.913], [7.849, 1.455, 19.983], [6.067, 2.932, 22.097], [6.158, 1.894, 18.296], [7.818, 7.861, 23.913], [4.316, 7.858, 23.911], [7.815, 4.049, 22.387], [7.068, 3.31, 11.882], [7.521, 8.301, 18.484], [6.044, 0.504, 19.756], [7.819, 9.466, 20.221], [2.567, 2.93, 22.092], [4.315, 2.608, 23.911], [4.32, 8.356, 18.288], [7.812, 0.17, 23.861], [9.555, 0.21, 21.902], [3.349, 3.319, 14.361], [6.558, 6.854, 14.399], [0.819, 2.608, 23.91], [2.562, 0.205, 21.9], [4.447, 3.053, 18.386], [2.874, 7.003, 18.445], [9.645, 4.439, 18.132], [2.38, 5.54, 19.75], [7.856, 4.205, 20.232], [0.724, 6.688, 19.831], [4.011, 2.057, 16.73], [0.817, 9.296, 22.385], [9.566, 8.184, 22.098], [6.062, 0.209, 21.901], [0.814, 0.167, 23.854], [4.317, 4.047, 22.384], [2.564, 5.455, 21.9], [1.289, 2.647, 15.98], [8.782, 9.42, 15.244], [6.067, 6.71, 23.486], [6.061, 5.458, 21.899], [6.236, 5.483, 19.799], [4.229, 9.484, 20.207], [5.705, 7.291, 19.256], [4.317, 0.167, 23.857], [9.941, 8.492, 12.998], [6.068, 8.183, 22.098], [4.329, 4.562, 20.176], [9.554, 5.459, 21.9], [7.919, 2.955, 18.43], [9.462, 0.212, 19.678], [9.566, 2.934, 22.098], [2.567, 1.46, 23.484], [2.348, 0.807, 16.46], [4.316, 5.416, 23.856], [2.774, 8.258, 14.621], [6.009, 9.666, 18.236], [0.842, 4.103, 20.182], [7.178, 7.738, 16.639], [8.368, 10.108, 13.139], [9.786, 1.853, 18.503], [7.636, 3.905, 15.478], [0.624, 9.633, 11.681], [4.18, 9.317, 12.605], [6.623, 5.047, 13.095], [6.073, 4.35, 18.2], [9.23, 9.428, 17.952], [4.993, 2.042, 14.657], [8.084, 6.636, 19.429], [8.394, 4.919, 15.005], [2.116, 6.946, 16.145], [1.543, 5.144, 15.238], [7.993, 3.025, 16.47], [2.554, 4.241, 18.171], [4.236, 3.149, 11.408], [8.99, 6.99, 14.406], [6.697, 1.089, 13.315], [10.476, 7.702, 16.192]]}, "structure_after_r2SCAN": {"cell_angstrom": [10.5, 10.5, 29.0], "elements": "Si O O O O O O Si O Si O O Si O Si Si O O O O O O O Si O Si Si Si O Si O O Si O Si O O O Si Si O O O O O O Si Si O O O O O O Si Si O O O O O Si Si O O O O Si O Si O Si O Hf Hf O Hf Hf Hf O O Hf Hf O O Hf Hf O Hf O O O O O O O Hf O Hf Hf O O O Hf O O O O O O Hf O O Hf O O O Hf O O O Hf O O O Hf O Hf O O O O O O O Hf Hf O Hf Hf O O O O O Y O B Y O Y O O Y O O Y O O O B Y O O", "tags": "00010101010100010110011010101001110000010110100111100011001011001011111012222121222122121121212221111221221122111111122222211221112121211221211111111111111111111111", "positions_angstrom": [[4.192, 7.309, 6.209], [10.113, 2.678, 6.885], [5.676, 0.878, 5.087], [4.523, 4.418, 11.85], [7.445, 2.252, 6.592], [3.424, 0.256, 14.556], [2.158, 2.069, 6.363], [5.405, 8.411, 11.754], [2.629, 6.923, 5.981], [1.849, 3.61, 14.489], [1.363, 6.406, 8.309], [2.49, 5.963, 10.816], [7.486, 5.762, 8.543], [6.693, 7.176, 8.43], [5.198, 10.013, 5.906], [8.279, 0.324, 9.733], [8.448, 8.192, 6.342], [7.893, 5.163, 9.995], [1.316, 8.211, 10.234], [10.499, 6.681, 5.942], [5.989, 3.708, 5.219], [3.45, 3.066, 10.314], [4.873, 6.833, 12.08], [3.377, 1.341, 7.159], [10.195, 1.143, 12.811], [1.363, 6.176, 6.682], [0.227, 2.441, 12.037], [5.959, 2.256, 5.969], [9.31, 10.353, 10.85], [1.162, 3.162, 7.045], [6.44, 9.789, 6.927], [8.701, 5.705, 12.358], [1.261, 6.656, 9.908], [1.271, 1.745, 10.847], [8.837, 1.728, 7.19], [5.156, 6.067, 5.849], [8.263, 9.516, 8.745], [6.666, 4.734, 7.589], [5.213, 7.354, 9.047], [9.984, 9.169, 16.158], [4.788, 8.552, 5.303], [6.363, 3.695, 14.734], [4.834, 5.906, 9.679], [4.737, 2.256, 7.069], [6.928, 0.797, 10.572], [1.644, 3.34, 8.6], [6.424, 5.077, 5.995], [6.514, 1.79, 11.803], [0.697, 10.224, 16.093], [4.842, 2.042, 11.932], [9.79, 3.485, 11.206], [8.926, 6.031, 7.86], [8.643, 1.626, 8.797], [3.774, 10.405, 6.575], [4.048, 5.809, 11.086], [9.224, 5.02, 10.99], [4.245, 7.67, 7.806], [7.83, 5.786, 5.494], [5.119, 8.518, 10.149], [1.404, 4.589, 6.358], [4.674, 7.192, 16.286], [3.95, 9.276, 14.081], [8.938, 6.659, 6.349], [8.978, 0.225, 6.577], [5.4, 9.094, 14.854], [2.813, 1.052, 8.656], [10.44, 5.883, 10.402], [2.246, 2.249, 9.627], [1.022, 3.359, 13.119], [5.988, 7.64, 15.384], [6.884, 8.713, 12.191], [8.029, 9.513, 7.135], [3.098, 9.808, 17.597], [9.65, 1.36, 23.202], [4.402, 9.193, 22.101], [0.904, 7.754, 23.626], [6.151, 1.358, 23.203], [0.823, 3.142, 17.695], [9.65, 6.609, 23.201], [4.295, 1.531, 19.608], [2.652, 8.077, 21.809], [7.9, 9.196, 22.104], [2.652, 6.606, 23.198], [1.952, 1.53, 18.222], [0.898, 5.314, 23.568], [0.901, 3.943, 22.1], [9.772, 5.429, 19.533], [7.896, 5.316, 23.575], [2.714, 0.159, 19.476], [0.886, 9.858, 19.932], [7.902, 2.508, 23.628], [7.925, 1.351, 19.708], [6.152, 2.829, 21.813], [6.222, 1.826, 18.054], [7.903, 7.758, 23.629], [4.401, 7.755, 23.627], [7.9, 3.946, 22.102], [7.114, 3.244, 11.783], [7.601, 8.218, 18.253], [6.111, 0.42, 19.486], [7.902, 9.378, 19.971], [2.652, 2.826, 21.808], [4.399, 2.505, 23.627], [4.413, 8.281, 18.024], [7.896, 0.067, 23.577], [9.639, 0.107, 21.617], [3.372, 3.274, 14.192], [6.629, 6.832, 14.183], [0.904, 2.505, 23.626], [2.647, 0.102, 21.616], [4.526, 2.984, 18.146], [2.985, 6.926, 18.233], [9.701, 4.345, 17.857], [2.47, 5.45, 19.478], [7.935, 4.104, 19.957], [0.8, 6.583, 19.53], [4.054, 1.974, 16.529], [0.902, 9.193, 22.1], [9.65, 8.081, 21.813], [6.147, 0.106, 21.617], [0.898, 0.064, 23.57], [4.401, 3.944, 22.1], [2.648, 5.352, 21.615], [1.328, 2.567, 15.772], [8.79, 9.337, 15.105], [6.152, 6.606, 23.202], [6.145, 5.355, 21.615], [6.327, 5.403, 19.513], [4.315, 9.386, 19.939], [5.793, 7.222, 19.015], [4.402, 0.064, 23.572], [10.004, 8.479, 12.899], [6.152, 8.079, 21.813], [4.417, 4.458, 19.915], [9.639, 5.356, 21.616], [8.007, 2.847, 18.159], [9.548, 0.12, 19.412], [9.651, 2.83, 21.813], [2.652, 1.357, 23.2], [2.382, 0.739, 16.237], [4.401, 5.313, 23.571], [2.82, 8.214, 14.44], [6.096, 9.593, 17.974], [0.911, 4.007, 19.909], [7.225, 7.63, 16.444], [8.413, 10.093, 13.031], [9.864, 1.761, 18.252], [7.654, 3.832, 15.28], [0.687, 9.627, 11.613], [4.256, 9.341, 12.486], [6.685, 5.004, 12.949], [6.146, 4.285, 17.924], [9.317, 9.334, 17.737], [5.032, 2.002, 14.48], [8.161, 6.545, 19.185], [8.405, 4.852, 14.828], [2.182, 6.876, 15.945], [1.552, 5.074, 15.1], [8.045, 2.886, 16.208], [2.633, 4.163, 17.915], [4.252, 3.145, 11.376], [9.051, 6.941, 14.225], [6.722, 1.051, 13.238], [10.556, 7.636, 16.002]]}, "run_times": ["melt and quench of 2 cells with the learned potential PET-MAD, 64 runs (164 atoms): 1,966 to 5,581 s each on 4 vCPUs (AMD EPYC, Intel Xeon).", "r²SCAN relaxation, 127 runs (164 atoms): 121 to 955 s each on 16 vCPUs (AMD EPYC, Intel Xeon).", "HSE06 single point, 4 runs (164 atoms): 541 to 671 s each on 16 vCPUs (AMD EPYC)."]}